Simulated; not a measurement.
{"series": "A molecule breaks one of a surface atom's bonds (the etchant: H₂O₂; the proton's relay: none; the surface: Si(100)-(2×1), with one H on each dimer atom; the site: 1; the atom's end groups: H; the atom's bonds to the solid: 3; the kind of bond: one to the solid)", "what_changes": "the atom's replaced neighbours, and where an atom has unlike bonds the one that breaks", "about": "These values are gathered from the members' own records, and the series may have further members that aren't given here. A pair of members is compared in the methods that have both. The methods disagree on it if two put it in opposite orders, each by more than any stated margin, and it's otherwise too close to tell if one is within that margin. Signs are counted likewise. A percentage is null where the mean size is within the margin. Agreement between methods doesn't show that they're right.", "quantities": [{"quantity": "the adsorption energy, in eV", "methods_and_checks": [{"for": ["1 Ge, bond to *Ge (a back bond)", "1 Ge, bond to *Si (a back bond)", "1 Ge, bond to *SiH (a dimer bond)", "2 Ge, bond to *SiH (a dimer bond)", "3 Ge, bond to *Ge (a back bond)", "none, bond to *Si (a back bond)", "none, bond to *SiH (a dimer bond)"], "about": "Plane-wave PAW DFT on slabs in the DFT code, with no zero-point terms. A learned potential proposed the structures, r²SCAN+rVV10 converged them, and any other method is a single point on those. Where 17 saddles from the same search were set against experiments, mostly for small molecules on silicon and metals, r²SCAN+rVV10's energy from the gas was off by 0.38 eV on average (70% of their mean size), and too low in 16. Against seven measured activation energies of eliminations from silanes, halodisilanes and germanes in the gas, r²SCAN+rVV10 with zero-point terms was off by 0.18 eV on average (8%), and missed our mark on the changes between like reactions (0.28 eV off, or about 100% of their mean size). On those molecules ωB97M-V (7%) and CCSD(T) (5%) met our marks. The highest step of one atom's removal didn't predict the measured activation energies of eight whole etches of Si and SiO₂, and missed our mark. Three of those, all by halogens or their atoms, had a stage for which no path to a stable product was found, and the other five were off by 0.8 eV on average (about 80%). RPBE has no dispersion term, so can put a state that dispersion binds, as it does a large adsorbed molecule, far too high. The methods' agreement is therefore also counted without it."}, {"for": ["2 Ge, bond to *Ge (a back bond)"], "about": "Plane-wave PAW DFT on slabs in the DFT code, with no zero-point terms. A learned potential proposed the structures, r²SCAN+rVV10 converged them, and any other method is a single point on those. Where 17 saddles from the same search were set against experiments, mostly for small molecules on silicon and metals, r²SCAN+rVV10's energy from the gas was off by 0.38 eV on average (70% of their mean size), and too low in 16. Against seven measured activation energies of eliminations from silanes, halodisilanes and germanes in the gas, r²SCAN+rVV10 with zero-point terms was off by 0.18 eV on average (8%), and missed our mark on the changes between like reactions (0.28 eV off, or about 100% of their mean size). On those molecules ωB97M-V (7%) and CCSD(T) (5%) met our marks. The highest step of one atom's removal didn't predict the measured activation energies of eight whole etches of Si and SiO₂, and missed our mark. Three of those, all by halogens or their atoms, had a stage for which no path to a stable product was found, and the other five were off by 0.8 eV on average (about 80%). RPBE has no dispersion term, so can put a state that dispersion binds, as it does a large adsorbed molecule, far too high. The methods' agreement is therefore also counted without it. A value “on a cluster” is a hybrid's on the slab, corrected to the named method on a cluster that is cut from it, and so isn't independent of that hybrid's."}], "members": [{"member": "1 Ge, bond to *Ge (a back bond)", "note": "Its own record lists a doubt. A search for the etchant's first reaction there has a record of its own.", "r²SCAN+rVV10": -0.3, "HSE06-D3(BJ)": -0.27, "rev-vdW-DF2": -0.27, "RPBE": 0.15, "ωB97M-V": -0.3}, {"member": "1 Ge, bond to *Si (a back bond)", "note": "Its own record lists a doubt. A search for the etchant's first reaction there has a record of its own.", "r²SCAN+rVV10": -0.3, "HSE06-D3(BJ)": -0.27, "rev-vdW-DF2": -0.27, "RPBE": 0.15, "ωB97M-V": -0.3}, {"member": "1 Ge, bond to *SiH (a dimer bond)", "note": "Its own record lists a doubt. A search for the etchant's first reaction there has a record of its own.", "r²SCAN+rVV10": -0.31, "HSE06-D3(BJ)": -0.27, "rev-vdW-DF2": -0.27, "RPBE": 0.14, "ωB97M-V": -0.3}, {"member": "2 Ge, bond to *Ge (a back bond)", "note": "Its own record lists a doubt. A search for the etchant's first reaction there has a record of its own.", "r²SCAN+rVV10": -0.31, "CCSD(T) on a cluster": -0.25, "HSE06-D3(BJ)": -0.26, "rev-vdW-DF2": -0.27, "RPBE": 0.15, "ωB97M-V on a cluster": -0.26}, {"member": "2 Ge, bond to *SiH (a dimer bond)", "note": "Its own record lists a doubt.", "r²SCAN+rVV10": -0.31, "HSE06-D3(BJ)": -0.27, "rev-vdW-DF2": -0.27, "RPBE": 0.14}, {"member": "3 Ge, bond to *Ge (a back bond)", "note": "Its own record lists a doubt. A search for the etchant's first reaction there has a record of its own.", "r²SCAN+rVV10": -0.3, "HSE06-D3(BJ)": -0.26, "rev-vdW-DF2": -0.26, "RPBE": 0.13, "ωB97M-V": -0.29}, {"member": "none, bond to *Si (a back bond)", "note": "Its own record lists a doubt. A search for the etchant's first reaction there has a record of its own.", "r²SCAN+rVV10": -0.3, "HSE06-D3(BJ)": -0.27, "rev-vdW-DF2": -0.27, "RPBE": 0.14, "ωB97M-V": -0.3}, {"member": "none, bond to *SiH (a dimer bond)", "note": "Its own record lists a doubt.", "r²SCAN+rVV10": -0.3, "HSE06-D3(BJ)": -0.27, "rev-vdW-DF2": -0.27, "RPBE": 0.14}], "agreement": {"margin": 0.03, "all methods but RPBE and CCSD(T) on a cluster and ωB97M-V on a cluster": {"on_each_member's_sign": {"agree": 8, "disagree": 0}, "on_each_pair's_order": {"agree": 0, "disagree": 0, "too_close_to_tell": 28}}, "all methods": {"on_each_member's_sign": {"agree": 0, "disagree": 8}, "on_each_pair's_order": {"agree": 0, "disagree": 0, "too_close_to_tell": 28}}, "HSE06-D3(BJ) against r²SCAN+rVV10": {"on_each_member's_sign": {"agree": 8, "disagree": 0}, "on_each_pair's_order": {"agree": 0, "disagree": 0, "too_close_to_tell": 28}, "mean_difference": 0.0362, "mean_absolute_difference_as_percent_of_the_mean_size": 11.9, "mean_absolute_difference_in_changes_between_members_as_percent_of_their_mean_size": null}, "rev-vdW-DF2 against r²SCAN+rVV10": {"on_each_member's_sign": {"agree": 8, "disagree": 0}, "on_each_pair's_order": {"agree": 0, "disagree": 0, "too_close_to_tell": 28}, "mean_difference": 0.035, "mean_absolute_difference_as_percent_of_the_mean_size": 11.5, "mean_absolute_difference_in_changes_between_members_as_percent_of_their_mean_size": null}, "ωB97M-V against r²SCAN+rVV10": {"on_each_member's_sign": {"agree": 5, "disagree": 0}, "on_each_pair's_order": {"agree": 0, "disagree": 0, "too_close_to_tell": 10}, "mean_difference": 0.004, "mean_absolute_difference_as_percent_of_the_mean_size": 1.3, "mean_absolute_difference_in_changes_between_members_as_percent_of_their_mean_size": null}, "RPBE against r²SCAN+rVV10": {"on_each_member's_sign": {"agree": 0, "disagree": 8}, "on_each_pair's_order": {"agree": 0, "disagree": 0, "too_close_to_tell": 28}, "mean_difference": 0.446, "mean_absolute_difference_as_percent_of_the_mean_size": 146.9, "mean_absolute_difference_in_changes_between_members_as_percent_of_their_mean_size": null}}}, {"quantity": "the reaction energy, in eV", "methods_and_checks": [{"for": ["1 Ge, bond to *Ge (a back bond)", "1 Ge, bond to *Si (a back bond)", "1 Ge, bond to *SiH (a dimer bond)", "2 Ge, bond to *SiH (a dimer bond)", "3 Ge, bond to *Ge (a back bond)", "3 Ge, bond to *GeH (a dimer bond)", "none, bond to *Si (a back bond)", "none, bond to *SiH (a dimer bond)"], "about": "Plane-wave PAW DFT on slabs in the DFT code, with no zero-point terms. A learned potential proposed the structures, r²SCAN+rVV10 converged them, and any other method is a single point on those. Where 17 saddles from the same search were set against experiments, mostly for small molecules on silicon and metals, r²SCAN+rVV10's energy from the gas was off by 0.38 eV on average (70% of their mean size), and too low in 16. Against seven measured activation energies of eliminations from silanes, halodisilanes and germanes in the gas, r²SCAN+rVV10 with zero-point terms was off by 0.18 eV on average (8%), and missed our mark on the changes between like reactions (0.28 eV off, or about 100% of their mean size). On those molecules ωB97M-V (7%) and CCSD(T) (5%) met our marks. The highest step of one atom's removal didn't predict the measured activation energies of eight whole etches of Si and SiO₂, and missed our mark. Three of those, all by halogens or their atoms, had a stage for which no path to a stable product was found, and the other five were off by 0.8 eV on average (about 80%). RPBE has no dispersion term, so can put a state that dispersion binds, as it does a large adsorbed molecule, far too high. The methods' agreement is therefore also counted without it."}, {"for": ["2 Ge, bond to *Ge (a back bond)"], "about": "Plane-wave PAW DFT on slabs in the DFT code, with no zero-point terms. A learned potential proposed the structures, r²SCAN+rVV10 converged them, and any other method is a single point on those. Where 17 saddles from the same search were set against experiments, mostly for small molecules on silicon and metals, r²SCAN+rVV10's energy from the gas was off by 0.38 eV on average (70% of their mean size), and too low in 16. Against seven measured activation energies of eliminations from silanes, halodisilanes and germanes in the gas, r²SCAN+rVV10 with zero-point terms was off by 0.18 eV on average (8%), and missed our mark on the changes between like reactions (0.28 eV off, or about 100% of their mean size). On those molecules ωB97M-V (7%) and CCSD(T) (5%) met our marks. The highest step of one atom's removal didn't predict the measured activation energies of eight whole etches of Si and SiO₂, and missed our mark. Three of those, all by halogens or their atoms, had a stage for which no path to a stable product was found, and the other five were off by 0.8 eV on average (about 80%). RPBE has no dispersion term, so can put a state that dispersion binds, as it does a large adsorbed molecule, far too high. The methods' agreement is therefore also counted without it. A value “on a cluster” is a hybrid's on the slab, corrected to the named method on a cluster that is cut from it, and so isn't independent of that hybrid's."}], "members": [{"member": "1 Ge, bond to *Ge (a back bond)", "note": "Its own record lists a doubt. A search for the etchant's first reaction there has a record of its own.", "r²SCAN+rVV10": -3.68, "HSE06-D3(BJ)": -3.51, "rev-vdW-DF2": -3.4, "RPBE": -2.73, "ωB97M-V": -3.72}, {"member": "1 Ge, bond to *Si (a back bond)", "note": "Its own record lists a doubt. A search for the etchant's first reaction there has a record of its own.", "r²SCAN+rVV10": -4.2, "HSE06-D3(BJ)": -4.02, "rev-vdW-DF2": -3.9, "RPBE": -3.19, "ωB97M-V": -4.3}, {"member": "1 Ge, bond to *SiH (a dimer bond)", "note": "Its own record lists a doubt. A search for the etchant's first reaction there has a record of its own.", "r²SCAN+rVV10": -5.31, "HSE06-D3(BJ)": -5.16, "rev-vdW-DF2": -5.0, "RPBE": -4.34, "ωB97M-V": -5.37}, {"member": "2 Ge, bond to *Ge (a back bond)", "note": "Its own record lists a doubt. A search for the etchant's first reaction there has a record of its own. It's to the lowest product found. The path's own is -3.49 eV in r²SCAN+rVV10.", "r²SCAN+rVV10": -3.73, "CCSD(T) on a cluster": -3.67, "HSE06-D3(BJ)": -3.54, "rev-vdW-DF2": -3.46, "RPBE": -2.79, "ωB97M-V on a cluster": -3.77}, {"member": "2 Ge, bond to *SiH (a dimer bond)", "note": "Its own record lists a doubt. It's to the lowest product found. The path's own is -5.09 eV in r²SCAN+rVV10.", "r²SCAN+rVV10": -5.33, "HSE06-D3(BJ)": -5.19, "rev-vdW-DF2": -5.02, "RPBE": -4.36}, {"member": "3 Ge, bond to *Ge (a back bond)", "note": "Its own record lists a doubt. A search for the etchant's first reaction there has a record of its own.", "r²SCAN+rVV10": -3.74, "HSE06-D3(BJ)": -3.55, "rev-vdW-DF2": -3.47, "RPBE": -2.8, "ωB97M-V": -3.76}, {"member": "3 Ge, bond to *GeH (a dimer bond)", "note": "Its own record lists a doubt. A search for the etchant's first reaction there has a record of its own.", "r²SCAN+rVV10": -4.64, "HSE06-D3(BJ)": -4.5, "rev-vdW-DF2": -4.37, "RPBE": -3.77, "ωB97M-V": -4.66}, {"member": "none, bond to *Si (a back bond)", "note": "Its own record lists a doubt. A search for the etchant's first reaction there has a record of its own.", "r²SCAN+rVV10": -4.17, "HSE06-D3(BJ)": -4.0, "rev-vdW-DF2": -3.87, "RPBE": -3.15, "ωB97M-V": -4.27}, {"member": "none, bond to *SiH (a dimer bond)", "note": "Its own record lists a doubt. It's to the lowest product found. The path's own is -5.04 eV in r²SCAN+rVV10.", "r²SCAN+rVV10": -5.28, "HSE06-D3(BJ)": -5.14, "rev-vdW-DF2": -4.98, "RPBE": -4.32}], "agreement": {"margin": 0.03, "all methods but RPBE and CCSD(T) on a cluster and ωB97M-V on a cluster": {"on_each_member's_sign": {"agree": 9, "disagree": 0}, "on_each_pair's_order": {"agree": 31, "disagree": 0, "too_close_to_tell": 5}}, "all methods": {"on_each_member's_sign": {"agree": 9, "disagree": 0}, "on_each_pair's_order": {"agree": 31, "disagree": 0, "too_close_to_tell": 5}}, "HSE06-D3(BJ) against r²SCAN+rVV10": {"on_each_member's_sign": {"agree": 9, "disagree": 0}, "on_each_pair's_order": {"agree": 31, "disagree": 0, "too_close_to_tell": 5}, "mean_difference": 0.163, "mean_absolute_difference_as_percent_of_the_mean_size": 3.7, "mean_absolute_difference_in_changes_between_members_as_percent_of_their_mean_size": 3.0}, "rev-vdW-DF2 against r²SCAN+rVV10": {"on_each_member's_sign": {"agree": 9, "disagree": 0}, "on_each_pair's_order": {"agree": 32, "disagree": 0, "too_close_to_tell": 4}, "mean_difference": 0.29, "mean_absolute_difference_as_percent_of_the_mean_size": 6.5, "mean_absolute_difference_in_changes_between_members_as_percent_of_their_mean_size": 2.4}, "ωB97M-V against r²SCAN+rVV10": {"on_each_member's_sign": {"agree": 6, "disagree": 0}, "on_each_pair's_order": {"agree": 14, "disagree": 0, "too_close_to_tell": 1}, "mean_difference": -0.0567, "mean_absolute_difference_as_percent_of_the_mean_size": 1.3, "mean_absolute_difference_in_changes_between_members_as_percent_of_their_mean_size": 6.1}, "RPBE against r²SCAN+rVV10": {"on_each_member's_sign": {"agree": 9, "disagree": 0}, "on_each_pair's_order": {"agree": 32, "disagree": 0, "too_close_to_tell": 4}, "mean_difference": 0.959, "mean_absolute_difference_as_percent_of_the_mean_size": 21.5, "mean_absolute_difference_in_changes_between_members_as_percent_of_their_mean_size": 6.0}}}]}